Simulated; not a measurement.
{"formula": "CaLa3Rh8", "space_group": "R3m", "property": "electric field gradients and quadrupole couplings", "method": {"name": "r²SCAN", "program": "dft", "known_error": "In our tests on 74 crystals, 83 quadrupole couplings of various elements lay typically 10% from the measured ones, and within 25% four times in five, though small ones can be far off."}, "notes": ["The gradients are for atoms at rest. Vzz is the tensor's principal value of largest size. A coupling is the size of eQVzz/h, for the isotope's tabulated quadrupole moment Q (Stone, IAEA, INDC(NDS)-0833, 2021). A site's number counts its element's sites in the structure's order."], "caution": "Some of these results are doubtful; see the notes after them.", "values": {"sites": {"Ca": {"Vzz_1e21_V_per_m2": -0.12, "asymmetry": 0.0, "isotope": "43Ca", "quadrupole_coupling_size_MHz": 0.122, "highest_NQR_line_MHz": 0.026}, "La1": {"Vzz_1e21_V_per_m2": -2.57, "asymmetry": 0.0, "Vzz_axis": "along c (towards a neighbouring Ca)", "isotope": "139La", "quadrupole_coupling_size_MHz": 12.8, "highest_NQR_line_MHz": 2.75}, "La2": {"Vzz_1e21_V_per_m2": 0.54, "asymmetry": 0.0, "Vzz_axis": "along c (towards a neighbouring La)", "isotope": "139La", "quadrupole_coupling_size_MHz": 2.7, "highest_NQR_line_MHz": 0.579}, "La3": {"Vzz_1e21_V_per_m2": 3.0, "asymmetry": 0.0, "Vzz_axis": "along c (towards a neighbouring La)", "isotope": "139La", "quadrupole_coupling_size_MHz": 14.9, "highest_NQR_line_MHz": 3.2}, "Rh1": {"Vzz_1e21_V_per_m2": -5.87, "asymmetry": 0.0}, "Rh2": {"Vzz_1e21_V_per_m2": -7.73, "asymmetry": 0.0}, "Rh3": {"Vzz_1e21_V_per_m2": -6.64, "asymmetry": 0.28}, "Rh4": {"Vzz_1e21_V_per_m2": -7.13, "asymmetry": 0.25}}}, "structure": {"cell": {"a": 5.388, "c": 26.419}, "sites": [["Ca", "3a", 0, 0, 0], ["La", "3a", 0, 0, 0.1236], ["La", "3a", 0, 0, 0.5016], ["La", "3a", 0, 0, 0.6279], ["Rh", "3a", 0, 0, 0.3133], ["Rh", "3a", 0, 0, 0.8132], ["Rh", "9b", 0.1662, 0.8338, 0.3961], ["Rh", "9b", 0.1668, 0.8332, 0.897]], "relaxed_in": "r²SCAN", "starting_structure": "a calculated one from the Alexandria database"}, "ground_state": {"method": "r²SCAN", "program": "dft", "energy_above_hull_meV_per_atom": 0, "magnetic_order": "none"}, "notes_on_the_results": {"notes": ["At Ca, Rh1, Rh2, Rh3 and Rh4, a coarser mesh of k-points may change the gradient by up to a quarter, or by 0.04 × 10²¹ V/m² where it is small."]}, "run_times": {"this_property": ["r²SCAN single point with electric field gradients (12 atoms, 864 k-points): 22 s on 16 vCPUs (AMD EPYC).", "r²SCAN single point with electric field gradients (12 atoms, 500 k-points): 52 s on 4 vCPUs (AMD EPYC).", "Together these used 9.3 vCPU-minutes."]}}